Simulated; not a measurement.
{"material": "amorphous Si₇₈Al₂₂ oxynitride with 68% N", "nominal_atomic_percent": {"Al": 9.13, "N": 39.79, "O": 18.72, "Si": 32.36}, "how_its_cells_were_made": "The learned potential PET-MAD-S 1.6 cooled 6 melts of about 100 atoms (starting temperature 3900 to 4300 K) at 85 to 94 K/ps, with its pressure corrected to DFT's, to 45% of their starting temperature, and then to 300 K in a few ps. VASP, in r²SCAN+rVV10 without spin, then relaxed each glass's atoms and volume at 0 K. Springs kept the hot anions from pairing. So fast a quench leaves more disorder than a real glass has, and the composition may really crystallise or unmix.", "cell": "Number 2 of 6. One cell's values scatter about the glass's.", "atoms_in_the_cell": {"Al": 9, "N": 41, "O": 18, "Si": 33}, "structure": {"method": "A learned potential's quench, last relaxed in r²SCAN+rVV10 by our DFT code.", "cubic_cell_side_angstrom": 10.407, "positions_angstrom": {"Al": [[9.06, 1.73, 3.97], [9.56, 4.34, 8.09], [0.72, 2.7, 3.08], [5.73, 5.75, 7.67], [8.93, 8.7, 7.0], [10.24, 4.53, 0.45], [6.5, 1.45, 3.27], [5.48, 1.98, 0.41], [4.03, 3.82, 5.42]], "N": [[3.21, 7.67, 0.34], [9.13, 8.49, 5.15], [2.29, 9.21, 8.75], [2.07, 1.11, 3.02], [6.91, 1.55, 1.47], [3.47, 4.84, 0.41], [8.27, 2.98, 8.12], [4.91, 0.49, 4.04], [3.89, 2.27, 6.49], [4.23, 8.03, 4.36], [7.3, 5.53, 2.8], [1.5, 10.18, 6.15], [8.0, 7.25, 0.72], [7.81, 0.35, 4.24], [2.79, 7.76, 6.6], [8.7, 3.69, 0.96], [5.22, 9.07, 9.27], [0.46, 1.71, 8.0], [6.75, 8.41, 3.15], [9.46, 8.4, 2.7], [9.1, 0.35, 7.08], [9.39, 5.85, 9.17], [0.57, 6.35, 4.23], [6.37, 1.51, 6.58], [9.33, 3.68, 3.64], [0.28, 1.38, 4.78], [1.69, 5.96, 8.55], [10.18, 4.49, 6.33], [3.97, 1.61, 1.42], [5.32, 6.93, 1.29], [4.37, 9.88, 6.75], [2.73, 3.35, 8.66], [2.82, 6.08, 2.74], [0.38, 7.83, 10.4], [10.09, 5.85, 1.8], [7.87, 8.07, 8.42], [0.17, 8.0, 7.54], [5.53, 2.55, 9.05], [5.0, 5.26, 4.58], [5.54, 7.41, 6.91], [2.7, 5.3, 5.75]], "O": [[1.08, 3.93, 1.76], [4.73, 9.42, 1.76], [3.57, 0.94, 8.91], [1.4, 4.08, 4.05], [6.48, 3.1, 3.84], [3.8, 2.96, 3.92], [6.64, 5.8, 9.13], [1.46, 1.77, 0.19], [7.65, 4.95, 5.33], [9.63, 1.52, 2.24], [7.06, 9.5, 6.57], [0.31, 3.73, 9.39], [1.97, 9.84, 0.98], [8.5, 2.37, 5.57], [4.0, 5.6, 8.11], [8.96, 1.2, 10.03], [1.26, 8.99, 3.86], [5.91, 4.15, 6.99]], "Si": [[4.33, 8.27, 6.08], [1.89, 8.63, 10.33], [1.6, 8.83, 7.22], [7.69, 0.61, 6.04], [1.38, 2.51, 9.16], [3.87, 9.83, 8.45], [6.6, 2.86, 7.73], [0.99, 5.1, 5.31], [6.37, 8.58, 7.86], [7.9, 6.73, 9.47], [8.91, 3.94, 5.3], [4.01, 2.36, 8.22], [8.72, 4.66, 2.37], [5.15, 9.09, 3.31], [10.39, 7.94, 4.11], [2.39, 0.95, 1.23], [9.17, 1.55, 8.45], [3.75, 1.62, 3.13], [4.86, 0.95, 5.98], [1.36, 0.1, 4.39], [8.21, 9.03, 3.79], [1.19, 5.36, 2.8], [3.73, 6.3, 4.18], [9.62, 7.48, 1.27], [6.86, 7.0, 2.0], [8.52, 1.99, 1.04], [2.94, 4.92, 9.3], [0.29, 0.94, 6.49], [6.52, 4.72, 4.13], [2.73, 6.23, 7.22], [3.69, 6.24, 1.22], [0.28, 6.94, 8.87], [4.76, 8.36, 0.46]]}}, "density": {"method": "The volume that VASP's r²SCAN+rVV10 gave after the learned potential's quench.", "known_error": "It was 4% from the measured density (root mean square) in 45 oxide glasses and dense films.", "g_per_cm3": 2.99}, "thermal_conductivity": {"method": "Calculated by the harmonic theory of Allen and Feldman, in r²SCAN+rVV10 without spin, by our plane-wave PAW DFT code. That relaxed the cell's atoms again at its volume, to 0.003 eV/Å, and found its force constants by perturbation theory, at 500 eV and Γ. They were interpolated to 4×4×4 wavevectors, with the long-ranged forces of the Born charges. A mode's diffusivity sums its couplings to the others by the heat flux, and we gave that sum's delta function a Gaussian's standard deviation of 1.7 meV, which is four spacings of the lower half of the modes. The modes have Bose–Einstein statistics, and the structure is frozen at every temperature. Anharmonicity, the long free paths of sound waves, any electrons' heat and a film's interfaces are left out.", "known_error": "It usually reads low, and it failed its check on films. For about 55 bulk oxide glasses at room temperature, it gave a median 0.8 of the measured value, and 0.65 to 1.1 for eight in ten. About a quarter of those were measured as diffusivities, which we multiplied by our own heat capacities. For 19 oxide and nitride films the median was 0.8 too, but that range was 0.5 to 1.6, and it predicted the changes between one laboratory's films no better than assuming none. In–Zn and In–Ga–Zn oxides read 0.45 to 0.75, and no oxide of Hf or Zr could be checked. Other temperatures are nearly unchecked, and the cold values can be much lower still, as Si₃N₄'s was at 100 K.", "cautions": ["Some of these results are doubtful; see the notes after them."], "at_300_k_w_per_m_k": 1.36, "along_x_y_and_z_at_300_k_w_per_m_k": [1.48, 1.2, 1.39], "by_temperature_w_per_m_k": {"100 K": 0.492, "150 K": 0.8, "200 K": 1.04, "250 K": 1.22, "300 K": 1.36, "400 K": 1.54, "500 K": 1.65, "600 K": 1.72}, "notes_on_the_results": {"cautions": ["In this cell, halving or doubling the Gaussian changes the value at 100 K by 14%."]}}, "dielectric_response": {"method": "Perturbation theory in r²SCAN+rVV10 by our DFT code, on a shifted 2×2×2 mesh, with the ions' part from the harmonic modes at Γ. One soft mode can dominate that part in a cell.", "known_error": "These weren't themselves checked against measurements. In 356 oxide cells both constants were a median 2% above those of a method in VASP, whose static constant erred by about 25% against measured oxides. That one was 1.6 to 1.8 times too high for five of nine films with much La or Zr, and only 0.4 to 0.6 of the four highest measured constants, those of Nb₂O₅, SrTa₂O₆, LaLuO₃ and a bismuth borate.", "electronic_dielectric_constant": 3.66, "static_dielectric_constant": 8.48, "mean_born_charges_e": {"Al": 2.86, "N": -2.35, "O": -2.01, "Si": 3.23}}, "run_times": ["r²SCAN+rVV10 relaxation, perturbation theory with a field and Allen–Feldman sums in our DFT code (101 atoms): 340 s on 16 vCPUs (AMD EPYC)."]}